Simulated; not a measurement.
{"step": "SiH3CH3* → SiH2CH3* + H*", "covered_by": "Me-amd*, 4 in the cell, or 2.7 a nm²", "abbreviations": {"Me-amd": "N,N'-dimethylacetamidinate, C4H9N2"}, "face": "CoSi₂(111)", "about": "Part of a network of reactions for the thermal atomic layer deposition of CoSi2 on itself. The slab was cut from the crystal at rev-vdW-DF2's lattice (a = 5.349 Å), and is 10.7 Å thick, with its lowest 50% of atoms held and Si outermost. In rev-vdW-DF2 it had the lowest surface energy of 18 endings of 9 low-index faces that aren't polar, each in its smallest cell, at chemical potentials midway between those of the film's equilibria with its two neighbouring solids. In rev-vdW-DF2's tests of this slab with Cl, CO and an adatom, a finer k-mesh than the energies' moved an energy of adsorption by up to 0.02 eV (1.6%), a wider cell (where the site was the same) by 0.01 eV (1.2%), and more held layers by 0.09 eV (7.5%), where the percentages are of those energies' mean size.", "method": "Plane-wave PAW DFT in our DFT code. rev-vdW-DF2 made the structures and vibrations, from starts that learned potentials proposed, and r²SCAN+rVV10, optB88-vdW and RPBE are single points on those structures. optB88-vdW is close kin to rev-vdW-DF2, so their agreement shows little. RPBE has no dispersion, so it binds large fragments too weakly, to the slab and to each other. A star marks what is adsorbed. Energies are electronic, with no zero-point energy unless they say so. PET-MAD ran with D3 dispersion. The slab is Co48Si96, with its lowest 72 atoms held, in a cell of 1.49 nm² by 30 Å, with a dipole correction. Its k-mesh is 2×2 shifted for structures and 3×3 shifted for energies, which are extrapolated from a Gaussian smearing of 0.2 eV. Each energy had a search for lower electronic states. rev-vdW-DF2's also tested for a magnet, and the other methods have spin only where it found one. In a bond or a structure the slab's atoms are marked (s) and the layer's (l), and z is from the slab's highest atom under the layer alone. Atoms count as bonded within 1.22 times the sum of their covalent radii plus 0.1 Å, and hollows of different stacking aren't told apart. Wavenumbers are with the slab held still, so by the reduced mass the stretch of a bond to one of its atoms is too low, by up to about half where that atom is much the lighter. The layer is held still too, so the stretch of a heavy atom's bond to one of its light atoms can be several times too low. The layer's copies are spectators, and whatever the equation names is added to them. Every structure has that same count, which stay whole on the slab but are arranged anew, and its energy is taken against the layer alone, as its own search arranged it, which needn't be the lowest way. What is added can squeeze the spectators into the rest of a small cell, which can cost more than on a wide face at this coverage. Only a metal atom that is added, bare or in a complex, may bond to spectators, and not if one of its ligands is their like. Any other bond to one counts as another species, and so as another step. Whether such a layer would form, or last at a process's temperature, isn't tested here. Each reactant and product is at its lowest found, in a cell of its own with the whole layer. But SiH3CH3* was sought by landing the free molecule, so a lower form may lie behind a barrier. A path may pass through such a form, and the values still count from the given one.", "the_layer_alone_in_rev-vdW-DF2": {"copies_by_their_bonds": {"N to 1 Co; N to 1 Si": 3, "N to 1 Co and 1 Si; N to 1 Si": 1}}, "search": "The learned potential PET-MAD began 18 scans and 40 guesses with the bonds half made, tried tops in 128 further arrangements of the spectators, and refined the lowest. DFT tried 3 of its lowest paths, and a lower one may exist. Moves between sites, of the spectators too, are taken to be faster than the step.", "known_errors": ["Against 15 barriers of small molecules on Ru, Rh, Ir and NiAl, derived from measurements (three are those of functionals that match molecular beams, one of them RPBE), the mean absolute error was 0.41 eV (46% of the mean size) in rev-vdW-DF2, 0.50 (55%) in r²SCAN+rVV10, 0.35 (39%) in optB88-vdW and 0.16 (18%) in RPBE. On average rev-vdW-DF2 put the 7 from the gas 0.56 eV (77%) too low, the 5 splittings on the surface 0.29 eV (31%) too low and the 3 recombinations 0.28 eV (22%) too high. In rev-vdW-DF2, 29 differences between them of over 0.2 eV (0.87 on average) were 58% off, and 86% had the right sign. So rev-vdW-DF2 missed our pass mark (0.2 eV and 25%, with differences under 50% off and 85% right in sign). RPBE met it. Trends between faces are barely tested. No measured case had a halogen, a precursor or a large ligand, or was on Mo or a silicide.", "That check is of clean faces. Among spectators only two values were checked, water's binding among O on Ru and CO's barrier to burning among O on Rh (with 0.44 of a layer, against the measured 0.5), and the mean absolute error was 0.18 eV (20% of the mean size) in rev-vdW-DF2, 0.33 (37%) in r²SCAN+rVV10, 0.18 (21%) in optB88-vdW and 0.27 (30%) in RPBE. These are too few for a pass.", "A lower arrangement may exist. A fragment that is no step's reactant has seldom had such a start.", "Of 161 random states and tops on covered faces, a search twice as long from another seed found one lower by over 0.1 eV for 29 (18%), by 1.12 eV at most, and only a higher one for 25. It found one for 1 of the 2 that had none.", "In 14 random cases with no spin in the narrower cells, VASP's r²SCAN+rVV10 gave the saddles' heights over their two ends within 0.008 eV of this program's on average (1.0% of their mean size), and 0.04 eV at worst."], "outcome": "The top is a saddle that was converged on DFT's forces, with a negative curvature along its mode. DFT relaxations from its two sides gave the structures before and after it. Those could stop at 0.05 eV/Å, so either may be a shelf and no true minimum.", "top_above_the_reactants_eV": {"covered": {"rev-vdW-DF2": 0.9, "r²SCAN+rVV10": 0.62, "optB88-vdW": 1.12, "RPBE": 1.58, "range": "0.96 eV, 91% of their mean size (0.50 eV without RPBE)"}, "clean": {"r²SCAN+rVV10": 0.24, "optB88-vdW": 0.5, "RPBE": 0.54}}, "top_above_the_free_molecule_eV": {"covered": {"rev-vdW-DF2": 0.43, "r²SCAN+rVV10": 0.14, "optB88-vdW": 0.53, "RPBE": 1.8, "range": "1.66 eV, 229% of their mean size (0.39 eV without RPBE)", "signs": "agree"}, "clean": {"r²SCAN+rVV10": -0.04, "optB88-vdW": 0.16, "RPBE": 0.68}}, "top_above_the_products_eV": {"covered": {"rev-vdW-DF2": 1.66, "r²SCAN+rVV10": 1.54, "optB88-vdW": 1.8, "RPBE": 1.91, "range": "0.37 eV, 21% of their mean size (0.26 eV without RPBE)"}, "clean": {"r²SCAN+rVV10": 1.47, "optB88-vdW": 1.29, "RPBE": 1.26}}, "reaction_energy_eV": {"covered": {"rev-vdW-DF2": -0.76, "r²SCAN+rVV10": -0.92, "optB88-vdW": -0.68, "RPBE": -0.33, "range": "0.59 eV, 88% of their mean size (0.24 eV without RPBE)", "signs": "agree"}, "clean": {"rev-vdW-DF2": -0.95, "r²SCAN+rVV10": -1.23, "optB88-vdW": -0.78, "RPBE": -0.72}}, "rise_of_the_top_from_the_clean_face_eV": {"r²SCAN+rVV10": 0.18, "optB88-vdW": 0.37, "RPBE": 1.12, "signs": "agree"}, "rates": {"about": "By transition-state theory, at kT/h over the highest in free energy of the top and the two sides, with no tunnelling, diffusion or count of equivalent paths. Where two fragments meet, a constant is per site, and is to be multiplied by both coverages. The adsorbate's atoms vibrate harmonically on a rigid slab, with imaginary modes and those under 50 cm⁻¹ raised to that, which understates the entropy of what is loosely bound. They leave out the layer's own vibrations and the entropy of its arrangements.", "°C": [200, 300, 400], "forward": {"rev-vdW-DF2_zero_point_change_to_the_top_eV": -0.04, "rev-vdW-DF2_prefactor_over_the_top_at_300_°C_per_s": "6.0e+10", "log10_rate_constant_per_s": {"rev-vdW-DF2": [1.6, 3.2, 4.3], "r²SCAN+rVV10": [4.6, 5.7, 6.4], "optB88-vdW": [-0.8, 1.2, 2.6], "RPBE": [-5.6, -2.8, -0.8], "range": [10.2, 8.5, 7.2], "range_without_RPBE": [5.4, 4.5, 3.8]}}, "backward": {"rev-vdW-DF2_zero_point_change_to_the_top_eV": -0.01, "rev-vdW-DF2_prefactor_over_the_top_at_300_°C_per_s": "6.6e+12", "log10_rate_constant_per_s": {"rev-vdW-DF2": [-4.7, -1.7, 0.5], "r²SCAN+rVV10": [-3.5, -0.6, 1.4], "optB88-vdW": [-6.2, -2.9, -0.5], "RPBE": [-7.4, -3.9, -1.4], "range": [3.9, 3.3, 2.8], "range_without_RPBE": [2.7, 2.3, 1.9]}}, "from_the_gas": {"about": "Of an ideal gas that is trapped at every collision, and then either leaves or takes this step, on 15 sites a nm². It assumes a free way to where the path begins, which may be a ready hole in the layer, so the real chance may be orders of magnitude lower.", "collisions_per_site_and_s_at_10_Pa": [12000.0, 11000.0, 10000.0], "log10_chance_per_collision_if_the_way_in_is_free": {"rev-vdW-DF2": [-8.8, -7.9, -7.2], "r²SCAN+rVV10": [-5.7, -5.4, -5.1], "optB88-vdW": [-9.8, -8.7, -7.9], "RPBE": [-23.3, -19.9, -17.5], "range": [17.6, 14.5, 12.4], "range_without_RPBE": [4.1, 3.3, 2.8]}}}, "in_rev-vdW-DF2": {"apart": {"SiH3CH3*": "it lies clear of the slab", "SiH2CH3*": "Si to 1 Co and 1 Si", "H*": "H to 1 Co and 1 Si"}, "along_the_path": {"before": {"eV_against_the_top_on_the_structures_mesh": -0.73, "parting_Si5–H7_Å": 1.49, "bonded": "it lies clear of the slab"}, "top": {"eV_against_the_top_on_the_structures_mesh": 0.0, "parting_Si5–H7_Å": 1.68, "bonded": "Si to 1 Si; H to 1 Si"}, "after": {"eV_against_the_top_on_the_structures_mesh": -0.87, "parting_Si5–H7_Å": 2.46, "bonded": "Si to 1 Co and 2 Si; H to 1 Si"}}, "at_the_top": {"bonds_to_the_slab_Å": {"Si5–Si(s)": [2.76], "H7–Si(s)": [1.64]}, "own_bonds_Å": {"C1–H2": 1.1, "C1–H3": 1.1, "C1–H4": 1.1, "C1–Si5": 1.89, "Si5–H6": 1.5, "Si5–H7": 1.68, "Si5–H8": 1.53}, "bader_charge_e": -0.37, "bader_charges_e": {"C1": -0.71, "H2": -0.02, "H3": 0.04, "H4": -0.0, "Si5": 2.34, "H6": -0.66, "H7": -0.71, "H8": -0.66}, "work_function_eV": {"the_layer_alone": 2.35, "with_it": 2.49}, "wavenumbers_cm-1": "248i 113 118 130 177 186 345 442 579 672 713 796 847 991 1052 1222 1390 1396 1531 1927 2095 2926 3004 3011", "to_the_nearest_spectators_Å": ["H4–H(l) 2.18", "H4–H(l) 2.42", "Si5–H(l) 3.02"], "structure_Å": "C1 0.00 0.00 2.88; H2 -0.81 -0.23 3.59; H3 -0.01 -0.73 2.05; H4 0.96 -0.12 3.41; Si5 -0.13 1.79 2.30; H6 1.14 2.55 2.53; H7 -1.54 2.08 1.45; H8 -0.98 2.42 3.41; Si(s) -1.40 1.75 -0.15; H(l) 2.95 0.74 3.18; H(l) 1.48 -2.47 3.29; H(l) -2.97 1.07 3.00"}}, "notes": ["Some of the clean face's values are from a cell of another width.", "The two faces' tops are bound in unlike ways, so their difference includes a change of path.", "In RPBE the reactant lies above the free molecule at this structure, so barriers and rates from that state mean little there."], "doubts": ["Some of these results are doubtful; see the notes after them."], "notes_on_the_results": {"doubts": ["In rev-vdW-DF2 1 of 4 starts of SiH2CH3* didn't stay as they were. The lowest of those became SiHCH3* + H*, 0.40 eV above the given state, which may be short-lived."]}, "run_times": ["a search for a fragment's layers with the learned potential PET-MAD (249 atoms): 7,604 s on 16 vCPUs (AMD EPYC).", "anneals by molecular dynamics, and relaxations with a learned potential, and not DFT (204 atoms): 134 s on one shared H100.", "relaxations with a learned potential, and not DFT (204 atoms): 2 s on one shared H100.", "rev-vdW-DF2 relaxation of a slab in our DFT code, 4 runs (204 atoms): 276 to 642 s each on 16 vCPUs (AMD EPYC).", "rev-vdW-DF2 single point on a slab in our DFT code, with a search for lower electronic states, 2 runs (204 to 212 atoms): 453 to 492 s each on 32 vCPUs (Intel Xeon).", "a search for a fragment's poses with the learned potential PET-MAD (152 atoms): 346 s on 16 vCPUs (Intel Xeon).", "a search for a step's saddles with the learned potential PET-MAD, 2 runs (152 to 212 atoms): 3,395 to 6,249 s each on 16 vCPUs (AMD EPYC, Intel Xeon).", "a search for a fragment's poses among spectators with the learned potential PET-MAD (212 atoms): 1,442 s on 16 vCPUs (AMD EPYC).", "rev-vdW-DF2 search for a saddle and its ends in our DFT code, with the learned potential PET-MAD choosing the steps (212 atoms): 5,399 s on 16 vCPUs (Intel Xeon).", "r²SCAN+rVV10 single point on a slab in our DFT code, with a search for lower electronic states, 2 runs (204 to 212 atoms): 202 to 687 s each on 32 vCPUs (AMD EPYC, Intel Xeon).", "optB88-vdW single point on a slab in our DFT code, with a search for lower electronic states, 2 runs (204 to 212 atoms): 76 to 81 s each on 32 vCPUs (AMD EPYC, Intel Xeon).", "RPBE single point on a slab in our DFT code, with a search for lower electronic states, 2 runs (204 to 212 atoms): 48 to 142 s each on 32 vCPUs (AMD EPYC, Intel Xeon).", "rev-vdW-DF2 single point on a slab in our DFT code, with a search for lower electronic states (204 atoms): 116 s on 16 vCPUs (Intel Xeon).", "rev-vdW-DF2 force constants of an adsorbate by finite differences in our DFT code, 2 runs (212 atoms): 1,361 to 2,280 s each on 16 vCPUs (Intel Xeon)."]}